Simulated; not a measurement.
{"formula": "ZnInGaTeS3", "space_group": "P1", "property": "Seebeck coefficient against doping and temperature", "of": {"carriers": "holes"}, "method": {"name": "Boltzmann equation at a constant relaxation time, on HSE06's bands with spin–orbit coupling, as our own script fitted them to its levels and r²SCAN's", "program": "The DFT code and BoltzTraP2 26.3.1", "known_error": "In our only tests with gaps over 1 eV in r²SCAN, on three oxides and TiCoSb, whose gaps reach 2.2 eV, it fell short of all 14 measured coefficients, typically by a third."}, "notes": ["BoltzTraP2 interpolated the bands from 630 k-points that symmetry leaves distinct, and misses further points near the edges by about 1 meV.", "Each mass is that of one parabolic band with as many holes and the same conductivity or Seebeck coefficient.", "The values without an axis are for grains of all orientations side by side. In so low a symmetry the axes are the conductivity's principal ones, which are found anew at each doping and temperature.", "While one sign of carrier conducts, the coefficient depends on how the relaxation time changes with energy, and not on its length. The second set of values has scattering in proportion to the density of states, which in doped crystals missed measurements by more, nearly always falling short, and sometimes had the wrong sign.", "The highest power factor is sought among the dopings of 10¹⁷ to 10²¹ per cm³ that give the coefficient the carriers' own sign, and leave the Fermi level within 0.5 eV of the gap.", "Doping only moves the Fermi level in the static crystal's bands, which is crude at 10²¹ per cm³. Phonon drag and polarons are left out, and whether the crystal can be so doped or so heated isn't calculated.", "The remaining notes are on the crystal's structure and ground state.", "The gap in r²SCAN+rVV10 is typically 20 to 30% too narrow, by our tests."], "values": {"net_doping_per_cm3": [1e+18, 1e+19, 1e+20, 1e+21], "seebeck_coefficient_microvolt_per_K": {"300 K": [541, 349, 190, 75], "600 K": [681, 484, 292, 124], "900 K": [737, 539, 342, 156]}, "seebeck_coefficient_with_scattering_by_density_of_states_microvolt_per_K": {"300 K": [421, 228, 73, 35], "600 K": [561, 365, 180, 59], "900 K": [642, 444, 251, 93]}, "seebeck_coefficient_by_axis_microvolt_per_K": {"best conducting": {"300 K": [538, 345, 184, 69], "600 K": [673, 475, 284, 115], "900 K": [726, 528, 331, 144]}, "second": {"300 K": [556, 364, 206, 83], "600 K": [699, 501, 309, 137], "900 K": [755, 557, 360, 173]}, "third": {"300 K": [548, 357, 212, 102], "600 K": [723, 526, 336, 165], "900 K": [786, 588, 392, 204]}}, "conductivity_over_relaxation_time_1e18_per_ohm_m_s": {"300 K": [0.037, 0.37, 3.2, 23], "600 K": [0.026, 0.26, 2.5, 20], "900 K": [0.02, 0.2, 2.0, 17]}, "conductivity_over_relaxation_time_by_axis_1e18_per_ohm_m_s": {"best conducting": {"300 K": [0.088, 0.86, 7.4, 50], "600 K": [0.058, 0.57, 5.5, 42], "900 K": [0.043, 0.43, 4.2, 34]}, "second": {"300 K": [0.019, 0.18, 1.7, 14], "600 K": [0.015, 0.15, 1.5, 13], "900 K": [0.013, 0.13, 1.2, 11]}, "third": {"300 K": [0.0059, 0.058, 0.5, 5.1], "600 K": [0.0051, 0.051, 0.5, 5.0], "900 K": [0.0049, 0.049, 0.49, 4.9]}}, "fermi_level_below_the_valence_band_top_eV": {"300 K": [-0.09, -0.03, 0.04, 0.16], "600 K": [-0.26, -0.14, -0.02, 0.14], "900 K": [-0.47, -0.29, -0.11, 0.1]}, "conductivity_mass_in_electron_masses": {"300 K": [0.75, 0.77, 0.88, 1.2], "600 K": [1.1, 1.1, 1.1, 1.4], "900 K": [1.4, 1.4, 1.4, 1.7]}, "seebeck_mass_in_electron_masses": {"300 K": [1.4, 1.5, 1.9, 2.6], "600 K": [2.1, 2.1, 2.2, 2.4], "900 K": [2.2, 2.2, 2.2, 2.2]}, "highest_power_factor_over_relaxation_time_1e10_W_per_m_K2_s": {"300 K": 16, "600 K": 33, "900 K": 42}, "doping_at_that_power_factor_per_cm3": {"300 K": 4e+20, "600 K": 6e+20, "900 K": 7e+20}, "seebeck_coefficient_at_that_power_factor_microvolt_per_K": {"300 K": 115, "600 K": 161, "900 K": 180}, "gap_of_these_bands_eV": 2.36}, "structure": {"cell": {"a": 5.664, "b": 5.676, "c": 6.558, "alpha": 113.24, "beta": 113.09, "gamma": 92.3}, "sites": [["Zn", "1a", 0, 0, 0], ["In", "1a", 0.4849, 0.5231, 0.0073], ["Ga", "1a", 0.2627, 0.7867, 0.5229], ["Te", "1a", 0.8796, 0.3762, 0.3075], ["S", "1a", 0.116, 0.1196, 0.7438], ["S", "1a", 0.3606, 0.9047, 0.2647], ["S", "1a", 0.6156, 0.6595, 0.743]], "relaxed_in": "r²SCAN+rVV10", "starting_structure": "a calculated one from the Open Quantum Materials Database"}, "ground_state": {"method": "r²SCAN+rVV10", "program": "dft", "energy_above_hull_meV_per_atom": 49, "magnetic_order": "none"}, "notes_on_the_results": {"notes": ["The bands are r²SCAN's, corrected by a fit to HSE06's own levels at 57 k-points. Near the edges the fit misses a point that is left out of it by about 2 meV, on average.", "The bands have a gap of 2.36 eV, against a gap of 1.89 eV in r²SCAN with spin–orbit coupling.", "Within 0.3 eV of their top, the valence bands have maxima at Γ (one valley), at the zone-boundary point k = (0.5, 0.5, −0.5) (one valley, in one spin–orbit branch, 0.22 eV lower) and at Γ (one valley, 0.29 eV lower). Here k is in the reciprocal axes of the conventional cell. Valleys with a barrier of under 15 meV between them count as one. Where the coupling parts the spins, a valley that is named for a point may lie beside it."]}, "run_times": {"this_property": ["r²SCAN single point (7 atoms, 4×4×4 k-mesh): 15 s on 4 vCPUs (AMD EPYC).", "r²SCAN single point (7 atoms, 294 k-points): 17 s on 16 vCPUs (AMD EPYC).", "r²SCAN single point with band energies (7 atoms, 4×4×4 k-mesh, bands at 202 k-points): 14 s on 16 vCPUs (AMD EPYC).", "r²SCAN single point with band energies (7 atoms, 4×4×4 k-mesh, bands at 22 k-points): 14 s on 4 vCPUs (AMD EPYC).", "r²SCAN+SOC single point with band energies, 8 runs (7 atoms, 4×4×4 k-mesh): from 16 s (bands at 11 k-points) to 67 s (bands at 148 k-points) on 16 vCPUs (Intel Xeon), summing to 5.3 min.", "Gaussian-process model of a hybrid's correction to the bands, 3 runs: 3 to 4 s each on 4 vCPUs (AMD EPYC), summing to 11 s.", "HSE06+SOC single point with band energies, 2 runs (7 atoms, 36 k-points, light settings): 2.1 min (bands at 17 k-points) and 3.5 min (bands at 21 k-points) on 16 vCPUs (Intel Xeon).", "BoltzTraP2, band interpolation and Boltzmann transport (7 atoms, 12 bands, 630 irreducible k-points): 15 s on 4 vCPUs (AMD EPYC).", "BoltzTraP2, band interpolation and search for valleys (7 atoms, 12 bands, 630 irreducible k-points): 11 s on 4 vCPUs (AMD EPYC).", "Together these used 3.1 vCPU-hours."]}}